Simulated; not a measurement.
{"formula": "(H3O)2KAlF6", "space_group": "Pa-3", "property": "Bader charges", "method": {"name": "r²SCAN, with Bader's analysis of the density", "program": "our DFT code", "known_error": "In our tests on over 100 crystals, our DFT code's and VASP's mean charges of an element differed by 0.01 e in the median, and by about 0.3 e at most, in perchlorates, where our DFT code's match a calculation with all the electrons."}, "notes": ["A Bader charge is not an oxidation state: in a salt it's usually smaller, and in an alloy it also counts how the atoms share the space.", "Our own script averages the atoms' charges, and gives any maximum of the density on a bond between two like atoms of a non-metal or metalloid to those atoms.", "The remaining notes are on the crystal's structure and ground state.", "The gap in r²SCAN is typically 20 to 30% too narrow, by our tests."], "structure": {"cell": {"a": 8.602}, "sites": [["K", "4a", 0, 0, 0], ["Al", "4b", 0.5, 0.5, 0.5], ["O", "8c", 0.1934, 0.1934, 0.1934], ["H", "24d", 0.1375, 0.2017, 0.6993], ["F", "24d", 0.0491, 0.0606, 0.6959]], "relaxed_in": "r²SCAN", "starting_structure": "a measured one from the Crystallography Open Database"}, "values": {"mean_charges_e": {"K": 0.91, "Al": 2.64, "O": -1.3, "H": 0.7, "F": -0.85}, "mean_basin_volumes_Å3": {"K": 19.2, "Al": 3.0, "O": 17.6, "H": 1.2, "F": 15.5}}, "ground_state": {"method": "r²SCAN", "program": "our DFT code", "energy_above_hull_meV_per_atom": 0, "magnetic_order": "none"}, "run_times": {"this_property": ["Our DFT code, r²SCAN single point with Bader charges (64 atoms, 54 k-points): 13 s on 16 vCPUs (AMD EPYC)."]}}